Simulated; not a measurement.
{"formula": "Ti2FeNi", "space_group": "Fm-3m", "property": "orbital make-up of the electronic states", "method": {"name": "r²SCAN, with Löwdin's projections of the states", "program": "our DFT code", "known_error": "In our tests on 61 crystals, our DFT code and VASP agreed within 0.05 eV on a centre and 1 point on a share nine times in ten, but another choice of orbitals often changes a share by 10 to 60% of itself, and typically moves a centre by 0.1 eV, or by 0.3 for an early metal's d and 0.7 for a metal's p."}, "notes": ["Our DFT code projects the states on free atoms' orbitals, made orthogonal by Löwdin's method, and our own script averages over energy, so counts and shares are approximate.", "A shell's centre is the mean energy of the middle 80% of its filled states, over all its element's atoms, and its marks are the means around their 10% and 90% points. Its count includes its share of the bonds, so a formally empty shell has one too.", "Energies are from the Fermi level, and states are counted down to −12 eV, or −17 for Ti 3d. A shell may have gaps between its marks, so its centre is a mean and needn't be a level. Weight in a distant band can pull a mark far out, and the centre too.", "Densities of states are of both spins, and are converged to about 5%, except beside narrow peaks and in dips. Those at the Fermi level are averaged over about 0.1 eV, so beside a steep edge they take in its tail.", "The rest of the states lies in shells that aren't named, such as most elements' outer s, or in no orbital, as between the atoms. Most metals' empty p shells aren't projected on, so their neighbours' counts and shares take in part of that weight.", "The remaining notes are on the crystal's structure and ground state.", "r²SCAN puts the magnetic metals Cr, Fe and Co too low in energy beside many of their compounds, so one that has been made can seem unstable, most of all where that element is among its competing phases.", "r²SCAN can give a metal moments that are too large, or that the real one lacks, and can choose the wrong order."], "values": {"filled_shells": {"Ti 3d": {"electrons_per_atom": 2.9, "centre_eV": -2.33, "lower_mark_eV": -4.1, "upper_mark_eV": -0.5}, "Fe 3d": {"electrons_per_atom": 6.9, "centre_eV": -2.09, "lower_mark_eV": -3.6, "upper_mark_eV": -1.0}, "Ni 3d": {"electrons_per_atom": 8.7, "centre_eV": -2.92, "lower_mark_eV": -3.9, "upper_mark_eV": -1.5}}, "states_at_the_fermi_level_per_eV_per_atom": 1.13, "mean_states_per_eV_per_atom_in_ranges_from_the_fermi_level": {"−1.5 to 0 eV": 0.93, "−0.3 to 0 eV": 0.77, "0 to 0.3 eV": 1.3, "0 to 1.5 eV": 1.18}, "shares_at_the_fermi_level_percent": {"Ti 3d": 49, "Ni 3d": 26, "Fe 3d": 12, "the rest": 13}, "states_at_the_fermi_level_per_eV_per_atom_of_its_element": {"Ti 3d": 1.11, "Fe 3d": 0.52, "Ni 3d": 1.19}}, "structure": {"cell": {"a": 5.977}, "sites": [["Ti", "8c", 0.25, 0.25, 0.25], ["Fe", "4a", 0, 0, 0], ["Ni", "4b", 0.5, 0.5, 0.5]], "relaxed_in": "r²SCAN", "starting_structure": "a calculated one from the Alexandria database"}, "ground_state": {"method": "r²SCAN", "program": "our DFT code", "energy_above_hull_meV_per_atom": 49, "magnetic_order": "ferromagnetic"}, "notes_on_the_results": {"notes": ["Within 1.5 eV of the Fermi level the density of states, per eV and atom and averaged over about 0.1 eV, is highest (1.64) at +0.80 eV. Within 1.5 eV of the Fermi level it is lowest (0.42) at −0.50 eV."]}, "run_times": {"this_property": ["Our DFT code, r²SCAN single point with density of states (4 atoms, 10×10×10 k-mesh, 19×19×19 k-mesh for the density of states, spin-polarised): 31 s on 4 vCPUs (AMD EPYC)."]}}